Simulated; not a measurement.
{"formula": "NiAlS2", "space_group": "I2_12_12_1", "property": "band gap", "method": {"name": "HSE06, without phonons or spin–orbit coupling", "program": "dft", "known_error": "In our tests on 44 magnetic insulators of 3d metals, HSE06 missed the measured gap, mostly an edge of absorption, by 0.7 eV on average, and was usually too wide."}, "notes": ["The least direct gap is taken within one spin.", "HSE06 can open a false gap in a magnetic chalcogenide, pnictide or intermetallic compound of V, Cr, Fe, Co or Ni that is really a metal, or make a real gap far too wide: in one of our tests three times the measured one.", "Coordinates of k are in the reciprocal axes of the conventional cell.", "The remaining notes are on the crystal's structure and ground state.", "r²SCAN's large moments can open a gap in a chalcogenide or pnictide of Fe, Co or Ni that is really a metal, as FeSe is, though a real gap may also be over twice as wide.", "r²SCAN can choose the wrong magnetic order, or give one to a crystal that really has none."], "values": {"band_gap_eV": 1.65, "gap_type": "indirect", "valence_top_at": "Γ", "conduction_bottom_at": "zone-boundary point k = (0, 0, 1)", "least_direct_gap_eV": 2.05, "least_direct_gap_at": "Γ"}, "structure": {"cell": {"a": 5.114, "b": 5.395, "c": 10.299}, "sites": [["Ni", "4c", 0, 0.25, 0.112], ["Al", "4c", 0, 0.25, 0.6289], ["S", "4a", 0.7606, 0, 0.25], ["S", "4b", 0.25, 0.9901, 0]], "relaxed_in": "r²SCAN", "starting_structure": "a calculated one from the Alexandria database"}, "ground_state": {"method": "r²SCAN", "program": "dft", "energy_above_hull_meV_per_atom": 52, "band_gap_eV": 0.19, "magnetic_order": "ferromagnetic"}, "notes_on_the_results": {"notes": ["Both edges belong to the minority spin.", "The remaining notes are on the crystal's structure and ground state.", "The crystal's relaxation began in space group I-42d with 8 atoms in the primitive cell, and didn't keep that symmetry."]}, "run_times": {"this_property": ["HSE06 single point with band energies (8 atoms, 48 k-points, bands at 6 k-points, spin-polarised): 39 s on 16 vCPUs (AMD EPYC)."]}}